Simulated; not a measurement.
{"formula": "LaPdSn3", "space_group": "Cmmm", "property": "orbital make-up of the electronic states", "method": {"name": "r²SCAN, with Löwdin's projections of the states", "program": "our DFT code", "known_error": "In our tests on 61 crystals, our DFT code and VASP agreed within 0.05 eV on a centre and 1 point on a share nine times in ten, but another choice of orbitals often changes a share by 10 to 60% of itself, and typically moves a centre by 0.1 eV, or by 0.3 for an early metal's d and 0.7 for a metal's p."}, "notes": ["Our DFT code projects the states on free atoms' orbitals, made orthogonal by Löwdin's method, and our own script averages over energy, so counts and shares are approximate.", "A shell's centre is the mean energy of the middle 80% of its filled states, over all its element's atoms, and its marks are the means around their 10% and 90% points. Its count includes its share of the bonds, so a formally empty shell has one too.", "Energies are from the Fermi level, and states are counted down to −12 eV, or −17 for La 5d, Sn 5s and Sn 5p. A shell may have gaps between its marks, so its centre is a mean and needn't be a level. Weight in a distant band can pull a mark far out, and the centre too.", "Densities of states are of both spins, and are converged to about 5%, except beside narrow peaks and in dips. Those at the Fermi level are averaged over about 0.1 eV, so beside a steep edge they take in its tail.", "The rest of the states lies in shells that aren't named, such as most elements' outer s, or in no orbital, as between the atoms. Most metals' empty p shells aren't projected on, so their neighbours' counts and shares take in part of that weight.", "The d shell of La is wide enough to take in part of the neighbours' states, so its weight in the filled states and at the Fermi level can be too high.", "The f shell of La is empty in the free atom, so its count is mixed in from other states, and its weight in the filled states and at the Fermi level depends much on the projection.", "These states are calculated without spin–orbit coupling, which would split Sn 5p."], "values": {"filled_shells": {"La 5d": {"electrons_per_atom": 2.2, "centre_eV": -2.15, "lower_mark_eV": -6.8, "upper_mark_eV": -0.4}, "La 4f": {"electrons_per_atom": 0.1, "centre_eV": -1.63, "lower_mark_eV": -4.9, "upper_mark_eV": -0.2}, "Pd 4d": {"electrons_per_atom": 9.3, "centre_eV": -3.75, "lower_mark_eV": -5.0, "upper_mark_eV": -2.1}, "Sn 5s": {"electrons_per_atom": 1.4, "centre_eV": -7.69, "lower_mark_eV": -9.8, "upper_mark_eV": -3.3}, "Sn 5p": {"electrons_per_atom": 2.6, "centre_eV": -2.96, "lower_mark_eV": -6.9, "upper_mark_eV": -0.9}}, "states_at_the_fermi_level_per_eV_per_atom": 0.28, "mean_states_per_eV_per_atom_in_ranges_from_the_fermi_level": {"−1.5 to 0 eV": 0.5, "−0.3 to 0 eV": 0.32, "0 to 0.3 eV": 0.26, "0 to 1.5 eV": 0.53}, "shares_at_the_fermi_level_percent": {"Sn 5p": 39, "La 5d": 37, "Pd 4d": 9, "Sn 5s": 6, "La 4f": 5, "the rest": 4}, "states_at_the_fermi_level_per_eV_per_atom_of_its_element": {"La 5d": 0.52, "La 4f": 0.071, "Pd 4d": 0.13, "Sn 5s": 0.027, "Sn 5p": 0.18}}, "structure": {"cell": {"a": 4.602, "b": 24.74, "c": 4.563}, "sites": [["La", "4i", 0, 0.1677, 0], ["Pd", "4j", 0, 0.3875, 0.5], ["Sn", "4i", 0, 0.4426, 0], ["Sn", "4j", 0, 0.0577, 0.5], ["Sn", "4j", 0, 0.2829, 0.5]], "relaxed_in": "r²SCAN", "starting_structure": "a calculated one from the Open Quantum Materials Database"}, "ground_state": {"method": "r²SCAN", "program": "our DFT code", "energy_above_hull_meV_per_atom": 0, "magnetic_order": "none"}, "notes_on_the_results": {"notes": ["Within 1.5 eV of the Fermi level the density of states, per eV and atom and averaged over about 0.1 eV, is highest (1.34) at the upper end of that range. Within 1.5 eV of the Fermi level it is lowest (0.25) at +0.20 eV."]}, "run_times": {"this_property": ["Our DFT code, r²SCAN single point with density of states (10 atoms, 8×8×8 k-mesh, 15×15×15 k-mesh for the density of states): 85 s on 16 vCPUs (AMD EPYC)."]}}